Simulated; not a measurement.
{"formula": "La4RuIr", "space_group": "C2/c", "property": "Bader charges", "method": {"name": "r²SCAN, with Bader's analysis of the density", "program": "our DFT code", "known_error": "In our tests on over 100 crystals, our DFT code's and VASP's mean charges of an element differed by 0.01 e in the median, and by about 0.3 e at most, in perchlorates, where our DFT code's match a calculation with all the electrons."}, "notes": ["Sites are numbered by element in the order of the structure's list, and are given only where an element's atoms differ by 0.05 e or more.", "A Bader charge is not an oxidation state: in a salt it's usually smaller, and in an alloy it also counts how the atoms share the space.", "Our own script averages the atoms' charges, and gives any maximum of the density on a bond between two like atoms of a non-metal or metalloid to those atoms.", "Electrons between the atoms, as in an electride, count as an atom's unless the density has a maximum there.", "The values leave out spin–orbit coupling."], "caution": "The crystal's structure or ground state is in some doubt; see the notes after the results.", "values": {"mean_charges_e": {"La": 0.98, "Ru": -1.86, "Ir": -2.07}, "charges_of_unlike_sites_e": {"La1": 0.79, "La2": 1.17}, "mean_basin_volumes_Å3": {"La": 29.9, "Ru": 33.2, "Ir": 35.0}}, "structure": {"cell": {"a": 8.614, "b": 15.465, "c": 7.082, "beta": 127.27}, "sites": [["La", "8f", 0.2334, 0.1978, 0.2338], ["La", "8f", 0.2468, 0.4505, 0.2513], ["Ru", "4e", 0, 0.0983, 0.25], ["Ir", "4e", 0, 0.5859, 0.25]], "relaxed_in": "r²SCAN", "starting_structure": "a calculated one from the Alexandria database"}, "ground_state": {"method": "r²SCAN", "program": "our DFT code", "energy_above_hull_meV_per_atom": 28, "magnetic_order": "none"}, "notes_on_the_results": {"notes": ["The remaining notes are on the crystal's structure and ground state.", "Another structure of this formula, one from Alexandria in space group Cmmm, lies 9 meV per atom below the crystal."]}, "run_times": {"this_property": ["Our DFT code, r²SCAN single point with Bader charges (12 atoms, 245 k-points): 27 s on 16 vCPUs (Intel Xeon)."]}}